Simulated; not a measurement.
{"formula": "Rb3K2TlBr6", "space_group": "C2/m", "property": "relaxed structure and formation energy", "method": {"name": "r²SCAN+rVV10", "program": "our DFT code"}, "notes": ["A learned potential took the relaxation's first steps, and DFT finished it. No distortion of lower symmetry was looked for, except any that an order of spins or orbitals brings, so the crystal may be unstable against one.", "The values with spin–orbit coupling rest on a further run, with no atom moved. All the others leave it out. In our tests on six compounds, our DFT code and VASP differed by 0.01 eV per atom on average in the coupling's effect on the formation energy.", "The hull is built from a list of measured and predicted phases of these elements, in the same method. Most of those were relaxed by a learned potential and then loosely by DFT, which in a few left the potential's cell as it was.", "Without spin–orbit coupling, which lowers free atoms of Tl, Pb, Bi and Po, the cohesive energy is too high.", "A label such as Rb1 counts that element's sites, in the structure's order.", "The formation energy is relative to bcc Rb, bcc K, hcp Tl and solid Br₂.", "Our list of phases has no other structure of this formula, so none was compared.", "Without spin–orbit coupling, the gap in r²SCAN+rVV10 of a halide of Tl or Pb is typically about 10% too narrow.", "With spin–orbit coupling a gap in r²SCAN+rVV10 is usually too narrow, so it needn't be nearer the real one than the gap without."], "values": {"formation_energy_eV_per_atom": -1.802, "energy_above_hull_meV_per_atom": 10, "cohesive_energy_eV_per_atom": 3.1, "band_gap_eV": 4.22, "gap_is_direct": true, "least_direct_gap_eV": 4.22, "density_g_per_cm3": 3.74, "volume_Å3_per_atom": 37.65, "magnetic_order": "none", "formation_energy_with_spin_orbit_eV_per_atom": -1.785, "band_gap_with_spin_orbit_eV": 3.92, "least_direct_gap_with_spin_orbit_eV": 3.92, "dimensions_of_bonding": 3, "is_polar": false, "nearest_neighbours_Å": {"K–Br": 3.28, "Tl–Br": 3.32, "Rb–Br": 3.38}, "neighbours": {"Rb1 and Rb2": "6 Br at 3.38 to 3.41 Å [RbBr₆ octahedron]", "K": "6 Br (1 at 3.28, 3 at 3.29 and 2 at 3.30 Å) [KBr₆ octahedron]", "Tl": "6 Br (4 at 3.32 and 2 at 3.33 Å) [TlBr₆ octahedron]", "Br1": "2 K at 3.29 Å, 1 Tl at 3.33 Å and 3 Rb at 3.41 Å", "Br2": "3 K (1 at 3.29 and 2 at 3.30 Å) and 3 Rb (1 at 3.40 and 2 at 3.41 Å)", "Br3": "1 K at 3.28 Å, 2 Tl at 3.32 Å and 3 Rb (2 at 3.38 and 1 at 3.40 Å)"}, "lowest_mixture_of_other_formulas": [{"formula": "RbBr", "space_group": "Pm-3m", "share_of_atoms": 0.5, "formation_energy_eV_per_atom": -1.985, "structure_is_from": "the Materials Project"}, {"formula": "KBr", "space_group": "Fm-3m", "share_of_atoms": 0.333, "formation_energy_eV_per_atom": -1.979, "structure_is_from": "the Materials Project"}, {"formula": "TlBr", "space_group": "Pm-3m", "share_of_atoms": 0.167, "formation_energy_eV_per_atom": -0.954, "structure_is_from": "the Materials Project"}], "energy_above_that_mixture_meV_per_atom": 10}, "structure": {"cell": {"a": 20.643, "b": 4.736, "c": 9.49, "beta": 103.11}, "sites": [["Rb", "2a", 0, 0, 0], ["Rb", "4i", 0.3349, 0, 0.6655], ["K", "4i", 0.3327, 0, 0.1654], ["Tl", "2c", 0, 0, 0.5], ["Br", "4i", 0.1656, 0, 0.5928], ["Br", "4i", 0.1692, 0, 0.0774], ["Br", "4i", 0.496, 0, 0.2527]], "relaxed_in": "r²SCAN+rVV10", "before_relaxation": {"source": "a calculated one from the Alexandria database", "space_group": "C2/m", "cell": {"a": 21.145, "b": 4.853, "c": 9.708, "beta": 103.21}, "sites": [["Rb", "2a", 0, 0, 0], ["Rb", "4i", 0.3345, 0, 0.6676], ["K", "4i", 0.3328, 0, 0.1676], ["Tl", "2c", 0, 0, 0.5], ["Br", "4i", 0.1654, 0, 0.5896], ["Br", "4i", 0.169, 0, 0.0761], ["Br", "4i", 0.4966, 0, 0.2532]]}}, "notes_on_the_results": {"notes": ["Through its 6 Br, Tl shares edges with 2 Tl. That count leaves out Rb and K.", "The RbBr in the mixture lies 3 meV per atom below its usual form, which is in space group Fm-3m (COD 9009737).", "No moments survive from a start with parallel spins.", "The band gap is direct, at the zone-boundary point k = (1, 0, −0.5). Here k is in the reciprocal axes of the conventional cell."], "on_the_method": {"known_error": "On compounds with a large volume per atom in our tests, it missed measured formation enthalpies by 0.06 eV per atom and volumes by 1.7% on average. Its competing phases and elements may have used any of our builds. Put on one zero, their energies agreed within 0.13 meV per atom in nine of ten, but about one magnetic run in fifty ended in another state."}}, "run_times": {"relaxation_and_ground_state": ["The learned potential PET-MAD, first guess at the structure, which DFT may not use (12 atoms): 11 s on 4 vCPUs (AMD EPYC).", "Our DFT code, r²SCAN+rVV10 single point, 2 runs (12 atoms): 9 s (15 k-points) and 20 s (25 k-points, spin-polarised) on 4 vCPUs (Intel Xeon).", "Our DFT code, r²SCAN+rVV10 relaxation, 2 runs (12 atoms): 11 s (25 k-points, 6 steps) and 21 s (96 k-points, 2 steps) on 16 vCPUs (Intel Xeon).", "Our DFT code, r²SCAN+rVV10 single point with band energies, 2 runs (12 atoms, 25 k-points): 11 s (bands at 75 k-points) and 21 s (bands at 58 k-points) on 16 vCPUs (Intel Xeon).", "Our DFT code, r²SCAN+rVV10 single point with band energies (12 atoms, 25 k-points, bands at 11 k-points): 20 s on 4 vCPUs (Intel Xeon).", "Our DFT code, r²SCAN+rVV10+SOC single point with band energies, 2 runs (12 atoms, 15 k-points): 7 s (with a search for the band edges over many further k-points) and 9 s (bands at 10 k-points) on 16 vCPUs.", "Together these used 25 vCPU-minutes."]}}